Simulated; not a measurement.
{"series": "A metal's adatom takes a ligand from the terrace and desorbs (the metal and its face: Mo on Mo(110); the element that it takes: F; its other ligands, which are O atoms: 1; the atoms of that element on the cell's terrace: 4)", "what_changes": "the atoms of that element that it already has", "about": "These values are gathered from the members' own records, and the series may have further members that aren't given here. A pair of members is compared in the methods that have both. The methods disagree on it if two put it in opposite orders, each by more than any stated margin, and it's otherwise too close to tell if one is within that margin. Signs are counted likewise. A percentage is null where the mean size is within the margin. Agreement between methods doesn't show that they're right.", "quantities": [{"quantity": "the barrier to the ligand's uptake, from the lowest earlier minimum, in eV", "methods_and_checks": ["Plane-wave PAW DFT on slabs in the DFT code, with no zero-point terms. A learned potential proposed the structures, r²SCAN+rVV10 converged them, and any other method is a single point on those. This sort of step hasn't been checked against measurements. In a related check of 14 measured bonds of H, O, Cl and I atoms to metals, r²SCAN+rVV10 overbound by a mean 12% (28% in the four with a halogen), where RPBE erred by 5%. RPBE has no dispersion term, so can put a state that dispersion binds, as it does a large adsorbed molecule, far too high. The methods' agreement is therefore also counted without it. Each member's path starts from just one arrangement. So a difference of several tenths of an eV, or as much as a barrier itself, may only reflect the side from which the ligand comes, or a missed path."], "members": [{"member": "0", "note": "Its own record lists a doubt. It counts from a form of the surface 0.12 eV below the prepared one. Its path ends 0.24 eV above the lowest adsorbed product found.", "r²SCAN+rVV10": 0.44, "rev-vdW-DF2": 0.3, "RPBE": 0.19}, {"member": "1", "note": "Its own record lists a doubt. It counts from a form of the surface 0.19 eV below the prepared one. Its path ends 0.29 eV above the lowest adsorbed product found.", "r²SCAN+rVV10": 0.91, "rev-vdW-DF2": 0.85, "RPBE": 0.83}, {"member": "2", "note": "Its own record lists a doubt. It counts from a form of the surface 0.23 eV below the prepared one. The barrier counts from before a move of 2.5 Å to the path's start, whose own saddle wasn't located. Its path ends 0.40 eV above the lowest adsorbed product found. ", "r²SCAN+rVV10": 0.71, "rev-vdW-DF2": 0.65, "RPBE": 0.66}, {"member": "3", "note": "Another ligand's bond also changes on the way, so the path isn't that of this uptake alone. It counts from a form of the surface 0.30 eV below the prepared one. One of its adsorbed product's ligands still sits in a hollow of the terrace."}], "agreement": {"margin": 0.03, "all methods but RPBE": {"on_each_member's_sign": {"agree": 3, "disagree": 0}, "on_each_pair's_order": {"agree": 3, "disagree": 0}}, "all methods": {"on_each_member's_sign": {"agree": 3, "disagree": 0}, "on_each_pair's_order": {"agree": 3, "disagree": 0}}, "rev-vdW-DF2 against r²SCAN+rVV10": {"on_each_member's_sign": {"agree": 3, "disagree": 0}, "on_each_pair's_order": {"agree": 3, "disagree": 0}, "mean_difference": -0.0867, "mean_absolute_difference_as_percent_of_the_mean_size": 12.6, "mean_absolute_difference_in_changes_between_members_as_percent_of_their_mean_size": 17.0}, "RPBE against r²SCAN+rVV10": {"on_each_member's_sign": {"agree": 3, "disagree": 0}, "on_each_pair's_order": {"agree": 3, "disagree": 0}, "mean_difference": -0.127, "mean_absolute_difference_as_percent_of_the_mean_size": 18.4, "mean_absolute_difference_in_changes_between_members_as_percent_of_their_mean_size": 42.6}}}, {"quantity": "the reaction energy of the ligand's uptake, to the lowest adsorbed product found, in eV", "methods_and_checks": ["Plane-wave PAW DFT on slabs in the DFT code, with no zero-point terms. A learned potential proposed the structures, r²SCAN+rVV10 converged them, and any other method is a single point on those. This sort of step hasn't been checked against measurements. In a related check of 14 measured bonds of H, O, Cl and I atoms to metals, r²SCAN+rVV10 overbound by a mean 12% (28% in the four with a halogen), where RPBE erred by 5%. RPBE has no dispersion term, so can put a state that dispersion binds, as it does a large adsorbed molecule, far too high. The methods' agreement is therefore also counted without it."], "members": [{"member": "0", "note": "Its own record lists a doubt. It counts from a form of the surface 0.12 eV below the prepared one.", "r²SCAN+rVV10": -0.41, "rev-vdW-DF2": -0.55, "RPBE": -0.8}, {"member": "1", "note": "Its own record lists a doubt. It counts from a form of the surface 0.19 eV below the prepared one.", "r²SCAN+rVV10": 0.62, "rev-vdW-DF2": 0.51, "RPBE": 0.39}, {"member": "2", "note": "Its own record lists a doubt. It counts from a form of the surface 0.23 eV below the prepared one.", "r²SCAN+rVV10": 0.2, "rev-vdW-DF2": 0.13, "RPBE": 0.1}, {"member": "3", "note": "Its own record lists a doubt. It counts from a form of the surface 0.30 eV below the prepared one. One of its adsorbed product's ligands still sits in a hollow of the terrace.", "r²SCAN+rVV10": 0.72, "rev-vdW-DF2": 0.66, "RPBE": 0.69}], "agreement": {"margin": 0.03, "all methods but RPBE": {"on_each_member's_sign": {"agree": 4, "disagree": 0}, "on_each_pair's_order": {"agree": 6, "disagree": 0}}, "all methods": {"on_each_member's_sign": {"agree": 4, "disagree": 0}, "on_each_pair's_order": {"agree": 6, "disagree": 0}}, "rev-vdW-DF2 against r²SCAN+rVV10": {"on_each_member's_sign": {"agree": 4, "disagree": 0}, "on_each_pair's_order": {"agree": 6, "disagree": 0}, "mean_difference": -0.095, "mean_absolute_difference_as_percent_of_the_mean_size": 19.5, "mean_absolute_difference_in_changes_between_members_as_percent_of_their_mean_size": 7.3}, "RPBE against r²SCAN+rVV10": {"on_each_member's_sign": {"agree": 4, "disagree": 0}, "on_each_pair's_order": {"agree": 6, "disagree": 0}, "mean_difference": -0.188, "mean_absolute_difference_as_percent_of_the_mean_size": 38.5, "mean_absolute_difference_in_changes_between_members_as_percent_of_their_mean_size": 31.8}}}, {"quantity": "the desorption energy of the lowest adsorbed product found, in eV", "methods_and_checks": ["Plane-wave PAW DFT on slabs in the DFT code, with no zero-point terms. A learned potential proposed the structures, r²SCAN+rVV10 converged them, and any other method is a single point on those. This sort of step hasn't been checked against measurements. In a related check of 14 measured bonds of H, O, Cl and I atoms to metals, r²SCAN+rVV10 overbound by a mean 12% (28% in the four with a halogen), where RPBE erred by 5%. RPBE has no dispersion term, so can put a state that dispersion binds, as it does a large adsorbed molecule, far too high. The methods' agreement is therefore also counted without it."], "members": [{"member": "0", "note": "Its own record lists a doubt.", "r²SCAN+rVV10": 5.77, "rev-vdW-DF2": 5.73, "RPBE": 4.49}, {"member": "1", "note": "Its own record lists a doubt.", "r²SCAN+rVV10": 4.73, "rev-vdW-DF2": 4.49, "RPBE": 3.1}, {"member": "2", "note": "Its own record lists a doubt.", "r²SCAN+rVV10": 4.8, "rev-vdW-DF2": 4.38, "RPBE": 2.83}, {"member": "3", "note": "Its own record lists a doubt. One of its adsorbed product's ligands still sits in a hollow of the terrace.", "r²SCAN+rVV10": 4.39, "rev-vdW-DF2": 3.78, "RPBE": 2.12}], "agreement": {"margin": 0.03, "all methods but RPBE": {"on_each_member's_sign": {"agree": 4, "disagree": 0}, "on_each_pair's_order": {"agree": 5, "disagree": 1}}, "all methods": {"on_each_member's_sign": {"agree": 4, "disagree": 0}, "on_each_pair's_order": {"agree": 5, "disagree": 1}}, "rev-vdW-DF2 against r²SCAN+rVV10": {"on_each_member's_sign": {"agree": 4, "disagree": 0}, "on_each_pair's_order": {"agree": 5, "disagree": 1}, "mean_difference": -0.327, "mean_absolute_difference_as_percent_of_the_mean_size": 6.7, "mean_absolute_difference_in_changes_between_members_as_percent_of_their_mean_size": 44.9}, "RPBE against r²SCAN+rVV10": {"on_each_member's_sign": {"agree": 4, "disagree": 0}, "on_each_pair's_order": {"agree": 5, "disagree": 1}, "mean_difference": -1.79, "mean_absolute_difference_as_percent_of_the_mean_size": 36.3, "mean_absolute_difference_in_changes_between_members_as_percent_of_their_mean_size": 78.6}}}, {"quantity": "the reaction energy, to the product in the gas, in eV", "methods_and_checks": ["Plane-wave PAW DFT on slabs in the DFT code, with no zero-point terms. A learned potential proposed the structures, r²SCAN+rVV10 converged them, and any other method is a single point on those. This sort of step hasn't been checked against measurements. In a related check of 14 measured bonds of H, O, Cl and I atoms to metals, r²SCAN+rVV10 overbound by a mean 12% (28% in the four with a halogen), where RPBE erred by 5%. RPBE has no dispersion term, so can put a state that dispersion binds, as it does a large adsorbed molecule, far too high. The methods' agreement is therefore also counted without it."], "members": [{"member": "0", "note": "Its own record lists a doubt. It counts from a form of the surface 0.12 eV below the prepared one.", "r²SCAN+rVV10": 5.36, "rev-vdW-DF2": 5.18, "RPBE": 3.69}, {"member": "1", "note": "Its own record lists a doubt. It counts from a form of the surface 0.19 eV below the prepared one.", "r²SCAN+rVV10": 5.35, "rev-vdW-DF2": 5.0, "RPBE": 3.49}, {"member": "2", "note": "Its own record lists a doubt. It counts from a form of the surface 0.23 eV below the prepared one.", "r²SCAN+rVV10": 5.0, "rev-vdW-DF2": 4.52, "RPBE": 2.93}, {"member": "3", "note": "Its own record lists a doubt. It counts from a form of the surface 0.30 eV below the prepared one. One of its adsorbed product's ligands still sits in a hollow of the terrace.", "r²SCAN+rVV10": 5.11, "rev-vdW-DF2": 4.44, "RPBE": 2.81}], "agreement": {"margin": 0.03, "all methods but RPBE": {"on_each_member's_sign": {"agree": 4, "disagree": 0}, "on_each_pair's_order": {"agree": 4, "disagree": 1, "too_close_to_tell": 1}}, "all methods": {"on_each_member's_sign": {"agree": 4, "disagree": 0}, "on_each_pair's_order": {"agree": 4, "disagree": 1, "too_close_to_tell": 1}}, "rev-vdW-DF2 against r²SCAN+rVV10": {"on_each_member's_sign": {"agree": 4, "disagree": 0}, "on_each_pair's_order": {"agree": 4, "disagree": 1, "too_close_to_tell": 1}, "mean_difference": -0.42, "mean_absolute_difference_as_percent_of_the_mean_size": 8.1, "mean_absolute_difference_in_changes_between_members_as_percent_of_their_mean_size": 121.2}, "RPBE against r²SCAN+rVV10": {"on_each_member's_sign": {"agree": 4, "disagree": 0}, "on_each_pair's_order": {"agree": 4, "disagree": 1, "too_close_to_tell": 1}, "mean_difference": -1.98, "mean_absolute_difference_as_percent_of_the_mean_size": 37.9, "mean_absolute_difference_in_changes_between_members_as_percent_of_their_mean_size": 159.1}}}]}